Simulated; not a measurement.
{"formula": "BaMg2Pb2", "space_group": "P4/nmm", "property": "optical response and colour of a metal", "method": {"name": "r²SCAN", "program": "dft", "known_error": "In our tests on 21 metals, its reflectance near 633 nm missed the measured one by 4 percentage points in the median, but by 19 to 28 in copper, TiN and AuAl₂, and in an earlier test by 38 in VN."}, "notes": ["The spectrum is that of independent particles, without local fields or spin–orbit coupling. The free electrons' damping isn't calculated, but taken as 0.1 eV. The transitions between bands are smeared by 0.1 eV, and their lifetimes, which would smooth peaks and dips, are left out.", "A reflectance is a flat surface's at normal incidence, and the colour is that of its mirror reflection in daylight. They and ε are means over polarisations. The film is free-standing and has that mean ε, and the sunlight is AM1.5G. The sphere is far smaller than the wavelength, and a value for a range is a mean over photon energy.", "The lowest plasmon is taken as the first energy at which ε₁ rises through zero with an ε₂ under 2, or under 5 if that zero is sharp. The strongest peak of energy loss can lie far higher. Over 8 eV ε₁ often grazes zero, so the plasmon can be many eV wide, and another zero could have counted. Its energy hasn't been tested against measurement."], "structure": {"origin_choice": 2, "cell": {"a": 4.985, "c": 12.297}, "sites": [["Ba", "2c", 0.25, 0.25, 0.25], ["Mg", "2a", 0.75, 0.25, 0], ["Mg", "2c", 0.25, 0.25, 0.6351], ["Pb", "2b", 0.75, 0.25, 0.5], ["Pb", "2c", 0.25, 0.25, 0.8661]], "relaxed_in": "r²SCAN", "starting_structure": "a measured one from the Crystallography Open Database"}, "values": {"unscreened_plasma_energy_of_free_electrons_eV": 4.27, "least_unscreened_plasma_energy_over_polarisations_eV": 0.73, "polarisation_of_plasmon_and_onset": "across c", "lowest_plasmon_eV": 10.76, "interband_onset_eV": null, "reflectance_percent": {"450 nm": 58, "550 nm": 52, "633 nm": 45, "650 nm": 44}, "permittivity_at_633_nm": {"ε1": 10, "ε2": 18}, "interband_ε2": {"0.5 eV": 12, "0.75 eV": 7.9, "1 eV": 6.2, "1.25 eV": 8.9, "1.5 eV": 14, "2 eV": 18, "3 eV": 17, "5 eV": 4.4}, "colour_CIELAB": {"L*": 77, "a*": -4, "b*": -6, "C*": 8}, "sunlight_absorbed_by_an_opaque_piece_percent": 46, "daylight_through_a_10_nm_film_percent": 19, "width_of_hyperbolic_range_eV": 0.83, "absorption_of_a_small_sphere_in_water_um2_per_um3": {"400 to 700 nm": 11, "700 to 1350 nm": 8.1}, "mean_interband_ε2_from_800_to_2500_nm": 9.1}, "ground_state": {"method": "r²SCAN", "program": "dft", "energy_above_hull_meV_per_atom": 0, "magnetic_order": "none"}, "notes_on_the_results": {"notes": ["The free electrons' plasma energy is 4.27 eV (5.2 across c and 0.7 along c). The plasmon is given for light polarised across c, where the crystal conducts best. That polarisation's ε₁ first rises through zero at 1.37 eV, but with an ε₂ of 8.5 that is too damped to count as a plasmon. The lowest zero that is sharp, or has little loss, is the plasmon at 10.76 eV.", "Up to 8 eV, the mean ε₂ of the transitions between bands has a local peak of 26 at 2.4 eV. For light polarised across c, the ε₂ of the transitions between bands is already over 1 at 0.3 eV, the lowest energy that is looked at, so no onset is given. A clear window, in which it stays under 1 just above the plasmon, is looked for only where the plasmon lies under 5 eV.", "At 633 nm, by axis, ε is 10 + 11i across c and 9.9 + 31i along c. Depending on the polarisation, it reflects 39% across c and 57% along c, a contrast of 18 points.", "Between 0.5 and 5 eV, a small sphere of it in water absorbs with its most prominent peak at 1.22 eV, where its cross-section for each volume is 12 μm² per μm³ and ε is −3.7 + 7.6i for the polarisation that absorbs most. By 5 eV that cross-section has risen further, to 119. The sphere's plasmon needs ε₁ near −3.5 and a small ε₂.", "From 0.3 eV, the lowest energy that is looked at, to 1.13 eV the crystal is hyperbolic: ε₁ is negative for one polarisation and positive for another, and in both larger in size than ε₂. The loss matters least at 0.62 eV, where ε is −59 + 22i across c and 21 + 7.7i along c. Its upper end is set by the negative ε₁, and just beyond it ε is −7.3 + 7.3i across c."]}, "run_times": {"this_property": ["r²SCAN single point with independent-particle optics (10 atoms, 196 k-points, 93 empty bands): 44 min on 4 vCPUs (AMD EPYC)."]}}